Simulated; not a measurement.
{"formula": "Ba2YZrO6", "space_group": "Fm-3m", "property": "band gap", "method": {"name": "HSE06, without phonons or spin–orbit coupling", "program": "dft", "known_error": "In our tests HSE06 and r²SCAN disagreed on which magnets are half-metals, as on Co₂MnSi and Co₂FeSi, and we have no test of one spin's gap against measurement."}, "notes": ["HSE06 exaggerates a metal's splitting of the spins, and can make a half-metal of one that really has no such gap, or no moments.", "The calculation keeps the crystal's symmetry, so it could miss a gap that needs orbitals or charges to order, or atoms to pair.", "The remaining notes are on the crystal's structure and ground state.", "r²SCAN can give a metal moments that are too large, or that the real one lacks, and can choose the wrong order."], "caution": "The crystal's structure or ground state is in some doubt; see the notes after the results.", "values": {"band_gap_eV": 0.0, "gap_of_one_spin_eV": 6.04, "sizes_of_the_largest_moments_within_atomic_spheres_μB": {"O": 0.18}}, "structure": {"cell": {"a": 8.627}, "sites": [["Ba", "8c", 0.25, 0.25, 0.25], ["Y", "4a", 0, 0, 0], ["Zr", "4b", 0.5, 0.5, 0.5], ["O", "24e", 0.258, 0, 0]], "relaxed_in": "r²SCAN", "starting_structure": "a calculated one from the Materials Project"}, "ground_state": {"method": "r²SCAN", "program": "dft", "energy_above_hull_meV_per_atom": 92, "band_gap_eV": 0.0, "magnetic_order": "ferromagnetic"}, "notes_on_the_results": {"notes": ["It is a half-metal in HSE06: the majority spin has a gap of 6.04 eV, with the Fermi level about 0.6 eV above the gap's lower edge.", "In r²SCAN it is a half-metal too.", "The remaining notes are on the crystal's structure and ground state.", "The crystal's carriers and moments are those of holes in its anions' p bands. A functional without exact exchange spreads such holes too far, and so can a hybrid on the same symmetric structure. A real crystal would probably trap them, on single anions or in bonds between two, and not be a magnetic metal."]}, "run_times": {"this_property": ["HSE06 single point with band energies (10 atoms, 5×5×5 k-mesh, bands at 5 k-points, spin-polarised): 16 s on 16 vCPUs (AMD EPYC)."]}}